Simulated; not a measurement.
{"formula": "FrAgCu2Cl4", "space_group": "I222", "property": "relaxed structure and formation energy", "method": {"name": "r²SCAN+rVV10", "program": "dft", "known_error": "On compounds with a large volume per atom in our tests, it missed measured formation enthalpies by 0.06 eV per atom and volumes by 1.7% on average."}, "notes": ["A learned potential took the relaxation's first steps, and DFT finished it. No distortion of lower symmetry was looked for, except any that an order of spins or orbitals brings, so the crystal may be unstable against one.", "The values with spin–orbit coupling rest on a further run, with no atom moved. All the others leave it out.", "The hull is built from a list of measured and predicted phases of these elements, in the same method. Most of those were relaxed by a learned potential and then loosely by DFT, which in a few left the potential's cell as it was.", "Our list of phases has no other structure of this formula, so none was compared.", "Nearly all the compounds of Fr from which the hull is built are copies of like elements' compounds, so a missing competing phase is likelier than usual.", "r²SCAN binds monovalent Cu in halides too weakly against divalent Cu and the metal, by 0.3 to 0.5 eV for each Cu atom in our tests against measurement. So it makes the real CuCl, CuBr and CuI unstable, and halides with less Cu too stable.", "Francium has no stable isotope, so this crystal is radioactive.", "r²SCAN+rVV10 puts Cu's and Ag's filled d levels too high, so such a compound's gap is typically 1 to 2 eV too narrow, and can close."], "structure": {"cell": {"a": 6.297, "b": 8.328, "c": 8.712}, "sites": [["Fr", "2a", 0, 0, 0], ["Ag", "2c", 0, 0, 0.5], ["Cu", "4j", 0, 0.5, 0.1493], ["Cl", "8k", 0.2493, 0.3306, 0.8264]], "relaxed_in": "r²SCAN+rVV10", "before_relaxation": {"source": "a guess, made by putting other elements into another crystal's structure, with its cell estimated from like compounds, by learned potentials and a fit to DFT's volumes", "space_group": "I222", "cell": {"a": 6.52, "b": 8.204, "c": 8.749}, "sites": [["Fr", "2a", 0, 0, 0], ["Ag", "2c", 0, 0, 0.5], ["Cu", "4j", 0, 0.5, 0.1472], ["Cl", "8k", 0.2472, 0.3319, 0.8251]]}}, "values": {"formation_energy_eV_per_atom": -1.015, "energy_above_hull_meV_per_atom": 61, "band_gap_eV": 2.35, "gap_is_direct": false, "least_direct_gap_eV": 2.79, "density_g_per_cm3": 4.36, "volume_Å3_per_atom": 28.56, "magnetic_order": "none", "formation_energy_with_spin_orbit_eV_per_atom": -1.014, "band_gap_with_spin_orbit_eV": 2.34, "least_direct_gap_with_spin_orbit_eV": 2.77, "dimensions_of_bonding": 3, "is_polar": false, "nearest_neighbours_Å": {"Cu–Cl": 2.12, "Ag–Cl": 2.6, "Fr–Cl": 3.51}, "neighbours": {"Fr": "8 Cl (4 at 3.51 and 4 at 3.55 Å)", "Ag": "4 Cl at 2.60 Å [AgCl₄ tetrahedron, angles 105 to 114°]", "Cu": "2 Cl at 2.12 Å (169° apart) and 1 Cu at 2.60 Å", "Cl": "1 Cu at 2.12 Å, 1 Ag at 2.60 Å (Cu–Cl–Ag 92°) and 2 Fr at 3.51 and 3.55 Å"}, "shortest_distances_of_other_pairs_Å": {"Ag–Cu": 3.41}, "lowest_mixture_of_other_formulas": [{"formula": "FrCuCl3", "space_group": "P6_122", "share_of_atoms": 0.625, "formation_energy_eV_per_atom": -1.452, "structure_is_by_analogy": true}, {"formula": "AgCl", "space_group": "Fm-3m", "share_of_atoms": 0.25, "formation_energy_eV_per_atom": -0.673, "structure_is_from": "the Materials Project"}, {"formula": "Cu", "share_of_atoms": 0.125}], "energy_above_that_mixture_meV_per_atom": 61}, "notes_on_the_results": {"notes": ["The formation energy is relative to bcc Fr (a calculated form, as the solid has never been made), fcc Ag, fcc Cu and Cl₂ molecules.", "The relaxed crystal is itself among the listed phases, one built by analogy with a form of CsAgCu₂Cl₄.", "No moments survive from a start with parallel spins.", "The band gap is indirect, from the zone-boundary point k = (0, 0, 1) to Γ. The least direct gap lies at Γ. Here k is in the reciprocal axes of the conventional cell."]}, "run_times": {"relaxation_and_ground_state": ["The learned potential PET-MAD, first guess at the structure, which DFT may not use (8 atoms): 12 s on 4 vCPUs (AMD EPYC).", "r²SCAN+rVV10 single point, 3 runs (8 atoms): from 56 s (32 k-points) to 75 s (45 k-points, spin-polarised) on 4 vCPUs (Intel Xeon), summing to 3.4 min.", "r²SCAN+rVV10 relaxation (8 atoms, 45 k-points, 8 steps): 3.5 min on 4 vCPUs (Intel Xeon).", "r²SCAN+rVV10 single point with band energies, 2 runs (8 atoms, 45 k-points): 44 s (bands at 8 k-points) and 58 s (bands at 51 k-points) on 4 vCPUs (Intel Xeon).", "r²SCAN+rVV10+SOC single point with band energies (8 atoms, 32 k-points, bands at 11 k-points): 48 s on 16 vCPUs (Intel Xeon).", "Together these used 48 vCPU-minutes."]}}